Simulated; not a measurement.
{"formula": "KBiMgSe3", "space_group": "P2_1/m", "property": "orbital make-up of the electronic states", "method": {"name": "r²SCAN+rVV10, with Löwdin's projections of the states", "program": "our DFT code", "known_error": "In our tests on 61 crystals, our DFT code and VASP agreed within 0.05 eV on a centre and 1 point on a share nine times in ten, but another choice of orbitals often changes a share by 10 to 60% of itself, and typically moves a centre by 0.1 eV, or by 0.3 for an early metal's d and 0.7 for a metal's p."}, "notes": ["Our DFT code projects the states on free atoms' orbitals, made orthogonal by Löwdin's method, and our own script averages over energy, so counts and shares are approximate.", "A shell's centre is the mean energy of the middle 80% of its filled states, over all its element's atoms, and its marks are the means around their 10% and 90% points. Its count includes its share of the bonds, so a formally empty shell has one too.", "Energies are from the valence-band top, and states are counted down to −17 eV. A shell may have gaps between its marks, so its centre is a mean and needn't be a level. Weight in a distant band can pull a mark far out, and the centre too.", "The shares of the highest filled and the lowest empty state are means over any states that are degenerate with them. Those within 0.3 eV can differ, since a flatter band nearby can outweigh that state.", "The rest of the states lies in shells that aren't named, such as most elements' outer s, or in no orbital, as between the atoms. Most metals' empty p shells aren't projected on, so their neighbours' counts and shares take in part of that weight.", "These states are calculated without spin–orbit coupling, which would split Bi 6p and Se 4p.", "The remaining notes are on the crystal's structure and ground state.", "Without spin–orbit coupling, the gap in r²SCAN+rVV10 of a compound of Pb, Bi or Po can be far wider than the real one, as it is in PbTe and Bi₂Te₃.", "With spin–orbit coupling a gap in r²SCAN+rVV10 is usually too narrow, so it needn't be nearer the real one than the gap without."], "values": {"filled_shells": {"K 3p": {"electrons_per_atom": 6.0, "centre_eV": -13.27, "lower_mark_eV": -13.4, "upper_mark_eV": -13.1}, "Bi 6s": {"electrons_per_atom": 2.0, "centre_eV": -9.8, "lower_mark_eV": -13.0, "upper_mark_eV": -3.3}, "Bi 6p": {"electrons_per_atom": 2.3, "centre_eV": null, "lower_mark_eV": null, "upper_mark_eV": -1.7}, "Se 4p": {"electrons_per_atom": 5.0, "centre_eV": -1.63, "lower_mark_eV": -3.4, "upper_mark_eV": -0.5}}, "shares_within_0.3_eV_of_the_valence_band_top_percent": {"Se 4p": 86, "Bi 6s": 10, "Bi 6p": 1, "the rest": 3}, "shares_within_0.3_eV_of_the_conduction_band_bottom_percent": {"Bi 6p": 61, "Se 4p": 18, "the rest": 21}, "shares_of_the_highest_filled_state_percent": {"Se 4p": 87, "Bi 6s": 10, "Bi 6p": 1, "the rest": 3}, "shares_of_the_lowest_empty_state_percent": {"Bi 6p": 58, "Se 4p": 14, "the rest": 27}}, "structure": {"cell": {"a": 9.164, "b": 4.257, "c": 9.713, "beta": 104.19}, "sites": [["K", "2e", 0.1931, 0.25, 0.2297], ["Bi", "2e", 0.6639, 0.25, 0.1293], ["Mg", "2e", 0.0918, 0.25, 0.608], ["Se", "2e", 0.1168, 0.25, 0.8749], ["Se", "2e", 0.5558, 0.25, 0.8395], ["Se", "2e", 0.8042, 0.25, 0.4825]], "relaxed_in": "r²SCAN+rVV10", "starting_structure": "a calculated one from the Alexandria database"}, "ground_state": {"method": "r²SCAN+rVV10", "program": "our DFT code", "energy_above_hull_meV_per_atom": 54, "magnetic_order": "none"}, "notes_on_the_results": {"notes": ["Part of Bi 6p lies far down, among the s bands, which pull its lower mark down to −10.0 eV, and can pull its centre too, which comes out at −3.40 eV, so neither is given as a value.", "The highest energy at which K 3p holds most of the states is −13.04 eV, with no empty range between that and the next filled states."]}, "run_times": {"this_property": ["Our DFT code, r²SCAN+rVV10 single point with density of states (12 atoms, 54 k-points, 546-point k-mesh for the density of states): 40 s on 16 vCPUs (Intel Xeon)."]}}